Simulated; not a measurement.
{"formula": "Sr3Ag", "space_group": "P4/mmm", "property": "plasma frequency and Fermi velocity", "method": {"name": "r²SCAN", "program": "The DFT code and BoltzTraP2 26.3.1", "known_error": "In our tests on 28 metals, its plasma frequencies missed the measured ones by 13% in the median and were mostly too high, most of all in the magnets Fe and FeSn, at 1.7 and 2.6 times the measured."}, "notes": ["BoltzTraP2 interpolated the bands from 135 irreducible k-points. The sums over the Fermi surface are at 300 K, without spin–orbit coupling. The plasma frequency is Drude's, unscreened. All electrons are taken to have one mean free path λ, which isn't calculated. Correlations that make electrons heavier are left out.", "These are the figures of the magnetic order that is given, and can change much with that order."], "structure": {"cell": {"a": 4.007, "c": 10.49}, "sites": [["Sr", "1a", 0, 0, 0], ["Sr", "2h", 0.5, 0.5, 0.3212], ["Ag", "1b", 0, 0, 0.5]], "relaxed_in": "r²SCAN", "starting_structure": "a calculated one from the Alexandria database"}, "values": {"plasma_frequency_eV": 2.77, "rms_fermi_velocity_1e5_m_per_s": 4.84, "resistivity_times_mean_free_path_1e-16_ohm_m2": 33.2, "lowest_plasma_frequency_eV": 1.89, "highest_plasma_frequency_eV": 3.12, "resistivity_times_mean_free_path_along_best_axis_1e-16_ohm_m2": 27.1, "resistivity_times_mean_free_path_along_worst_axis_1e-16_ohm_m2": 60.8}, "ground_state": {"method": "r²SCAN", "program": "dft", "energy_above_hull_meV_per_atom": null, "magnetic_order": "antiferromagnetic"}, "notes_on_the_results": {"notes": ["The plasma frequency is 3.12 eV in the ab plane and 1.89 along c, with a root mean square of 2.77. On their own k-mesh, these sums have 0.53 states per eV and atom at the Fermi level.", "The resistivity times λ is 27.1 × 10⁻¹⁶ Ω m² in the ab plane and 60.8 along c, with a harmonic mean of 33.2.", "The remaining notes are on the crystal's structure and ground state.", "The spin density's absolute value adds up to 1.24 μB per formula unit, and the moments within atomic spheres, without their signs, to 0.04. Before it's relaxed, this state lies 8.9 meV per atom below the one without spin. Another pattern of the spins is too close in energy to rank, so the pattern is in doubt, and with it the bands near the Fermi level. DFT often gives a metal weak moments that the real one lacks, so this one's may not be real.", "The energy above the hull has no value, since the competing phases weren't searched for spins that no one atom holds, which could lower them too. Another structure of this formula, one from Alexandria in space group Pnma, lies 36 meV per atom below the crystal's state without spin."]}, "run_times": {"this_property": ["r²SCAN single point with band energies, 3 runs (4 atoms, 1,296 k-points, spin-polarised): from 99 s (bands at 320 k-points) to 6.6 min (bands at 56 k-points) on 4 vCPUs (Intel Xeon), summing to 12 min.", "BoltzTraP2, band interpolation and Boltzmann transport, 2 runs (4 atoms, 10 bands): 8 s (135 irreducible k-points) and 10 s (56 irreducible k-points) on 4 vCPUs (AMD EPYC).", "Together these used 49 vCPU-minutes."]}}